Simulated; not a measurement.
{"formula": "HfCoSn", "space_group": "P-62m", "property": "magnetic moments under pressure", "method": {"name": "r²SCAN, from cells of slightly less and more volume with the shape and atoms relaxed, at 0 K", "program": "dft", "known_error": "In our tests of r²SCAN on three strongly magnetic metals, the net moment's fall with pressure was within 12% of the measured one in two of them, but three times too small in YFe₂, and in 29 crystals whose d ln m/d ln V was 1 or more, another meta-GGA found no magnetic order in half, and typically differed by a factor of two in the rest."}, "notes": ["The values leave out spin–orbit coupling.", "The remaining notes are on the crystal's structure and ground state.", "r²SCAN puts the magnetic metals Cr, Fe and Co too low in energy beside many of their compounds, so one that has been made can seem unstable, most of all where that element is among its competing phases.", "r²SCAN can give a metal moments that are too large, or that the real one lacks, and can choose the wrong order."], "values": {"log_moment_slope_with_log_volume": 1.68, "hydrostatic_bulk_modulus_GPa": 148}, "structure": {"cell": {"a": 7.11, "c": 3.543}, "sites": [["Hf", "3f", 0.3942, 0, 0], ["Co", "1a", 0, 0, 0], ["Co", "2d", "1/3", "2/3", 0.5], ["Sn", "3g", 0.7349, 0, 0.5]], "relaxed_in": "r²SCAN", "starting_structure": "a calculated one from the Alexandria database"}, "ground_state": {"method": "r²SCAN", "program": "dft", "energy_above_hull_meV_per_atom": 13, "magnetic_order": "antiferromagnetic"}, "notes_on_the_results": {"notes": ["With 2% less and more volume (steps of 0.02 in ln V), and the shape and atoms relaxed, in the same magnetic order, the pressure changes by +3.10 and −2.83 GPa, which is a bulk modulus of 148 GPa. Each 1% of volume changes a by 0.29% and c by 0.42%.", "The integral of the spin density's size, which is 0.34 μB per atom, changes by −3.33% when squeezed and by +3.41% when stretched, so d ln m/d ln V is 1.68."]}, "run_times": {"this_property": ["r²SCAN relaxation in a fixed cell, 5 runs (9 atoms, 686 k-points, spin-polarised): from 39 s (1 step) to 3.2 min (3 steps) on 16 vCPUs (Intel Xeon), summing to 6.6 min."]}}